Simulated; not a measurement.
{"formula": "Sr7CaCo2Fe6O24", "space_group": "Amm2", "property": "electric field gradients and quadrupole couplings", "method": {"name": "r²SCAN+U (U = 2.3 eV on Co and 2.5 eV on Fe)", "program": "dft", "known_error": "In our tests on 74 crystals, none a known magnet or with a U, 83 quadrupole couplings lay typically 10% from the measured ones, but small ones can be far off, and in four salts with nearly degenerate d orbitals Fe's Mössbauer splittings were mostly 1.6 to 3 times too large."}, "notes": ["The gradients are for atoms at rest. Vzz is the tensor's principal value of largest size. A coupling is the size of eQVzz/h, for the isotope's tabulated quadrupole moment Q (Stone, IAEA, INDC(NDS)-0833, 2021). A site's number counts its element's sites in the structure's order.", "The gradients are those of the magnetic state, whose order, uneven filling of the orbitals or slight distortion can give a site a gradient or an asymmetry that the structure's symmetry forbids. Where it makes a site's atoms differ, the largest is given. An NQR line leaves out the hyperfine field of that order, which would split it.", "The remaining notes are on the crystal's structure and ground state.", "r²SCAN+U can choose the wrong magnetic order, or give one to a crystal that really has none."], "caution": "Some of these results are doubtful; see the notes after them.", "structure": {"cell": {"a": 7.702, "b": 10.804, "c": 10.848}, "sites": [["Sr", "2a", 0, 0, 0], ["Sr", "2a", 0, 0, 0.4975], ["Sr", "2b", 0.5, 0, 0.0008], ["Sr", "4d", 0, 0.2479, 0.2486], ["Sr", "4e", 0.5, 0.2479, 0.2487], ["Ca", "2b", 0.5, 0, 0.4949], ["Co", "4c", 0.2507, 0, 0.2494], ["Fe", "4c", 0.2508, 0, 0.7479], ["Fe", "8f", 0.2508, 0.2492, 0.4988], ["O", "2a", 0, 0, 0.2546], ["O", "2a", 0, 0, 0.7552], ["O", "2b", 0.5, 0, 0.245], ["O", "2b", 0.5, 0, 0.7368], ["O", "4d", 0, 0.2503, 0.4925], ["O", "4e", 0.5, 0.2459, 0.5049], ["O", "8f", 0.2458, 0.1247, 0.1237], ["O", "8f", 0.258, 0.1259, 0.8738], ["O", "8f", 0.2588, 0.1226, 0.3761], ["O", "8f", 0.2438, 0.1251, 0.623]], "relaxed_in": "r²SCAN+U (U = 2.3 eV on Co and 2.5 eV on Fe)", "starting_structure": "a calculated one from the Materials Project"}, "values": {"sites": {"Sr1": {"Vzz_1e21_V_per_m2": 0.61, "asymmetry": 0.41, "isotope": "87Sr", "quadrupole_coupling_size_MHz": 4.48, "highest_NQR_line_MHz": 0.737}, "Sr2": {"Vzz_1e21_V_per_m2": -0.22, "asymmetry": 0.51, "isotope": "87Sr", "quadrupole_coupling_size_MHz": 1.59, "highest_NQR_line_MHz": 0.259}, "Sr3": {"Vzz_1e21_V_per_m2": -0.68, "asymmetry": 0.13, "isotope": "87Sr", "quadrupole_coupling_size_MHz": 5.02, "highest_NQR_line_MHz": 0.835}, "Sr4": {"Vzz_1e21_V_per_m2": -0.89, "asymmetry": 0.97, "isotope": "87Sr", "quadrupole_coupling_size_MHz": 6.59, "highest_NQR_line_MHz": 1.01}, "Sr5": {"Vzz_1e21_V_per_m2": -0.76, "asymmetry": 0.9, "isotope": "87Sr", "quadrupole_coupling_size_MHz": 5.61, "highest_NQR_line_MHz": 0.87}, "Ca": {"Vzz_1e21_V_per_m2": 0.28, "asymmetry": 0.4, "isotope": "43Ca", "quadrupole_coupling_size_MHz": 0.271, "highest_NQR_line_MHz": 0.057}, "Co": {"Vzz_1e21_V_per_m2": 19.2, "asymmetry": 0.03, "Vzz_axis": "along c", "isotope": "59Co", "quadrupole_coupling_size_MHz": 195, "highest_NQR_line_MHz": 41.7}, "Fe1": {"Vzz_1e21_V_per_m2": null}, "Fe2": {"Vzz_1e21_V_per_m2": -0.46, "asymmetry": 0.68}, "O1": {"Vzz_1e21_V_per_m2": 14.2, "asymmetry": 0.41, "isotope": "17O", "quadrupole_coupling_size_MHz": 8.76, "highest_NQR_line_MHz": 2.55}, "O2": {"Vzz_1e21_V_per_m2": 12.7, "asymmetry": 0.0, "isotope": "17O", "quadrupole_coupling_size_MHz": 7.84, "highest_NQR_line_MHz": 2.35}, "O3": {"Vzz_1e21_V_per_m2": 14.5, "asymmetry": 0.43, "isotope": "17O", "quadrupole_coupling_size_MHz": 8.98, "highest_NQR_line_MHz": 2.6}, "O4": {"Vzz_1e21_V_per_m2": 12.6, "asymmetry": 0.06, "isotope": "17O", "quadrupole_coupling_size_MHz": 7.82, "highest_NQR_line_MHz": 2.34}, "O5": {"Vzz_1e21_V_per_m2": 13.0, "asymmetry": 0.02, "isotope": "17O", "quadrupole_coupling_size_MHz": 8.07, "highest_NQR_line_MHz": 2.42}, "O6": {"Vzz_1e21_V_per_m2": 13.1, "asymmetry": 0.05, "isotope": "17O", "quadrupole_coupling_size_MHz": 8.14, "highest_NQR_line_MHz": 2.44}, "O7": {"Vzz_1e21_V_per_m2": 13.0, "asymmetry": 0.07, "isotope": "17O", "quadrupole_coupling_size_MHz": 8.02, "highest_NQR_line_MHz": 2.4}, "O8": {"Vzz_1e21_V_per_m2": 12.6, "asymmetry": 0.01, "isotope": "17O", "quadrupole_coupling_size_MHz": 7.8, "highest_NQR_line_MHz": 2.34}, "O9": {"Vzz_1e21_V_per_m2": 13.1, "asymmetry": 0.08, "isotope": "17O", "quadrupole_coupling_size_MHz": 8.11, "highest_NQR_line_MHz": 2.43}, "O10": {"Vzz_1e21_V_per_m2": 12.8, "asymmetry": 0.03, "isotope": "17O", "quadrupole_coupling_size_MHz": 7.93, "highest_NQR_line_MHz": 2.38}}}, "ground_state": {"method": "r²SCAN+U", "program": "dft", "energy_above_hull_meV_per_atom": 36, "magnetic_order": "ferromagnetic", "kind_of_order_is_decided_in_this_method": false}, "notes_on_the_results": {"notes": ["In 10²¹ V/m², Vzz comes out as +0.18 (asymmetry 0.19) at Fe1. That isn't given as a value, since it changes much with the k-points.", "Among the atoms of Co, Vzz lies along 2 different directions.", "By Löwdin's projections, Co's d orbitals hold 6.89 electrons, and dxy + dx²−y² − (dxz + dyz)/2 − dz² is +0.61, with z along the axis of Vzz. These counts move charge from anions to cations, so they compare only between sites with like neighbours, and to about 0.03 electron. A positive imbalance makes Vzz more positive, but uneven p orbitals, which aren't counted, often outweigh it.", "At Sr1, Sr2, Sr3, Sr4, Sr5, Ca, Fe2, O1, O2, O3, O4, O5, O6, O7, O8, O9 and O10, a coarser mesh of k-points may change the gradient by up to a quarter, or by 0.04 × 10²¹ V/m² where it is small.", "Where the asymmetry is near 1, Vzz's sign and axis say little.", "The remaining notes are on the crystal's structure and ground state.", "The magnetic order is undecided, since the lowest states are too close to rank with confidence.", "The electrons with a U may settle in several states, and this is the lowest that a search found in this cell.", "The crystal comes out as a metal with its U, which suits insulators: a U favours moments, and an order of charges or orbitals that would open a gap can be missed."]}, "run_times": {"this_property": ["r²SCAN+U single point with electric field gradients, 2 runs (40 atoms, spin-polarised): 2.7 min (128 k-points) and 4.0 min (240 k-points) on 16 vCPUs (AMD EPYC).", "r²SCAN+U single point (40 atoms, 256 k-points, spin-polarised): 5.5 min on 16 vCPUs (AMD EPYC).", "Together these used 3.2 vCPU-hours."]}}